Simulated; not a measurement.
{"formula": "Li2Pd3B", "space_group": "P4_332", "property": "sound speeds, the Debye temperature, and rough estimates of the thermal conductivity", "method": {"name": "Christoffel's equation for sound, starting from the crystal as relaxed in LDA", "program": "dft", "in_general": "The elastic constants, from strained cells in the ground state's own method, give the speeds and the Debye temperature. Cahill's model gives the conductivity of a glass, and Slack's formula a rough one for the crystal, with no scattering calculated and the anharmonicity guessed from Poisson's ratio. In our test on 51 measured crystals, with r²SCAN's elastic constants, Slack's was typically off by a factor of 2.6, either way. The ground state's own program gives the stresses. Our own scripts fit the elastic constants to them, and apply the published formulas."}, "values": {"longitudinal_sound_speed_of_a_polycrystal_in_km/s": null, "shear_sound_speed_of_a_polycrystal_in_km/s": null, "Debye_mean_of_the_sound_speeds_in_km/s": null, "highest_sound_speed_in_any_direction_in_km/s": null, "lowest_sound_speed_in_any_direction_in_km/s": null, "acoustic_impedance_of_a_polycrystal_in_MRayl": null, "Debye_temperature_from_the_elastic_constants_in_K": null, "least_lattice_thermal_conductivity_at_300_K_by_Cahill's_model_in_W/(m_K)": null, "lattice_thermal_conductivity_at_300_K_by_Slack's_formula_in_W/(m_K)": null}, "structure": {"cell": {"a": 6.661}, "sites": [["Li", "8c", 0.4449, 0.4449, 0.4449], ["Pd", "12d", 0.125, 0.6945, 0.5555], ["B", "4a", 0.125, 0.125, 0.125]], "relaxed_in": "LDA", "starting_structure": "a measured one from the Crystallography Open Database"}, "notes_on_the_results": {"notes": ["Sound, from the elastic constants by the DFT code's LDA: not settled. Two cells with opposite strains lie on average 1.25 meV per atom lower than they would if their stress were linear in the strain, so the stresses give no reliable elastic constants. That happens where a strain of that size tips the atoms towards another arrangement."]}, "run_times": {"this_calculation": ["LDA relaxation in a fixed cell for the elastic constants, 3 runs (24 atoms, 10×10×10 k-mesh): from 49 s (3 steps) to 9.3 min (13 steps) on 16 vCPUs (AMD EPYC), summing to 19 min.", "LDA single point for the elastic constants (24 atoms, 10×10×10 k-mesh): 12 s on 16 vCPUs (AMD EPYC).", "Together these used 5.0 vCPU-hours."]}}